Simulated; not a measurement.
{"material": "amorphous SiO₂/largely crystalline HfO₂ with an oxide layer of Sm, at 3.6×10¹⁴ cations/cm²", "family": "thinner and thicker dipole layers between amorphous silica and largely crystalline hafnia", "design": {"dopant": "Sm", "codopant": null, "share": 50, "cations": 4}, "added_cations_1e14_per_cm2": {"Sm": 3.63}, "method": "Learned potentials made this structure. NEP89 quenched the two films, and PET-MAD relaxed them, and then, with every mass set to 25 u, melted the middle of the stack at 5000 K, held it at 3200 K for 4.5 ps, cooled it to 1400 K in 9 ps and then to 100 K, and relaxed it. r²SCAN in our DFT code at 500 eV (PAW, Γ point, dipole correction) then relaxed it for up to 12 steps, towards 0.12 eV/Å. Atoms tagged 0 stayed where the potentials put them, and those tagged 2 moved as one body. The undoped stacks' and crystalline oxides' values were calculated beforehand in our DFT code, with the same PAW files. A threshold shift is the vacuum step of a blank, which is the same stack with a layer of HfO₂, less this stack's. The learned potential is poor for open 4f shells, so it melted Y in place of Sm, and only the DFT relaxation tells the two apart. There Sm is trivalent, with its 4f electrons held in the core, so their levels are left out of the gap. The blank's layer has as many cations as this one. What HSE06 adds to the blank is taken from a blank with eight. No cell was tested for whether bonds still join the silica to the hafnia.", "check_against_measurements": "At this dose the method failed its check. With La, Al and Y, mean shifts from the blank were 0.165 V off, where predicting no shift gives 0.166, though the three came out in the measured order. From the stack with no layer, which wasn't the check's zero, they were 0.05 V off. The measured values were interpolated or scaled from other doses, and the other elements and quantities are unchecked at this one. No measured shift was compared for Sm.", "limits": "There is no silicon channel, gate metal or fixed charge, and the layer was put at the interface by hand. The potentials have no explicit long-range electrostatics. PET-MAD's energies favour large dipoles more than r²SCAN's do, so it probably exaggerates differences between layers. The slab's free faces can set its gap. The melt's height is fixed by an assumed volume for each oxide, which the added thickness mostly repeats.", "note": "This is one small glass. Its step scatters from glass to glass by 0.6 to 1.2 V, depending on the layer, so only the mean of many is a prediction. A state's shares are as our DFT code divides it among the atoms, and another division would give other shares.", "caution": "Some of these results are doubtful; see the notes after them.", "zero_of_the_shifts": "The blank only adds HfO₂ to HfO₂, which should shift nothing, yet its vacuum step lies 0.21 ± 0.05 V from that of the stack with no layer, for an unknown cause. So the zero of these shifts is unsure by about that much, and those from the blank were mostly more negative than the measured ones.", "threshold_shift_of_all_cells_V": {"mean": -0.344, "standard_error": 0.074, "cells": 128, "mean_from_the_stack_with_no_layer": -0.13}, "r2SCAN": {"vacuum_step_hafnia_less_silica_eV": 0.029, "slab_gap_eV": 4.201, "highest_filled_state_shares": {"Si": 0.0, "O": 0.94, "Hf": 0.06, "Sm": 0.0}, "lowest_empty_state_shares": {"Si": 0.04, "O": 0.51, "Hf": 0.15, "Sm": 0.3}, "threshold_shift_V": -0.528, "largest_force_left_eV_per_angstrom": 0.316, "dopants": {"Sm": {"effective_coordination_number": 4.97, "oxygen_bond_angstrom": 2.319, "share_of_its_oxygens_on_Si": 0.62, "share_of_its_oxygens_on_Hf": 0.5}}, "Si_O_Si_bridges": 43, "oxygens_on_one_Si": 11, "O_O_bonds": 0}, "structure_from_the_learned_potentials": {"cell_angstrom": [10.5, 10.5, 29.0], "elements": "Si O O Si Si Si Si O O Si Si O Si O O O O O O Si O O Si O O O O Si O Si O Si O O O O O O Si O O O Si O Si O Si Si O Si O Si Si O O Si O O O O O O O Si O Si O O O O O O O O O O Hf O O O O O O Hf Hf O Hf Hf Hf Hf O Hf O O Hf Hf Hf O O O O O O Hf Hf O O O O O O O Hf O O Hf O O O O O Hf O Hf O O O O O O O Hf O Hf O Hf Hf O O O Hf O Hf Hf O O Sm O Sm O O Sm O Sm", "tags": "1110011111001010100011011001101010001010101110000111001010011011011101011112112112111111121112112111212211211121221112212111221212211211211122111111111111", "positions_angstrom": [[2.443, 2.007, 15.688], [3.316, 4.571, 10.76], [3.55, 8.398, 12.159], [3.596, 3.694, 6.677], [5.059, 10.08, 8.497], [10.418, 9.515, 13.841], [1.676, 4.804, 14.949], [9.903, 10.268, 12.438], [0.933, 2.285, 11.965], [2.083, 9.165, 12.116], [6.963, 6.134, 8.264], [6.933, 4.547, 8.555], [9.978, 9.458, 11.0], [4.485, 0.013, 5.286], [2.583, 5.003, 13.351], [4.47, 0.942, 7.801], [2.445, 0.132, 11.609], [0.477, 1.61, 7.944], [4.698, 9.013, 7.349], [1.615, 8.083, 7.136], [3.545, 2.821, 16.633], [10.038, 5.959, 9.477], [4.222, 6.594, 6.63], [8.778, 3.886, 10.448], [5.046, 4.481, 12.818], [10.227, 4.294, 7.286], [6.672, 10.283, 8.663], [4.876, 9.243, 11.488], [3.514, 2.522, 12.43], [5.058, 1.201, 6.284], [8.228, 6.115, 14.286], [3.952, 9.093, 5.885], [10.062, 10.498, 9.794], [4.401, 7.62, 5.349], [2.312, 8.982, 5.927], [0.42, 6.954, 7.063], [1.536, 9.203, 13.654], [8.428, 6.353, 7.562], [3.002, 3.584, 9.496], [5.656, 6.439, 7.372], [0.879, 8.586, 11.173], [4.059, 3.789, 8.224], [2.349, 1.729, 11.517], [2.977, 2.049, 10.041], [7.464, 3.333, 9.582], [4.502, 2.638, 5.833], [7.608, 0.792, 7.764], [0.862, 3.185, 7.761], [8.03, 2.126, 8.636], [7.342, 7.62, 10.758], [1.587, 3.136, 14.732], [9.225, 5.407, 10.787], [9.959, 5.845, 7.802], [2.048, 3.235, 6.661], [8.642, 8.576, 10.873], [10.395, 0.1, 8.198], [6.808, 7.4, 9.272], [1.39, 3.783, 9.188], [3.802, 5.15, 6.028], [4.524, 9.606, 9.949], [5.168, 10.485, 12.441], [8.996, 0.065, 7.335], [6.006, 4.101, 18.927], [3.546, 4.159, 12.319], [0.916, 9.347, 7.937], [9.684, 6.388, 13.669], [6.4, 2.745, 10.618], [6.084, 8.149, 11.637], [6.688, 1.162, 6.448], [10.005, 5.719, 12.19], [2.917, 7.122, 7.545], [7.804, 6.14, 11.172], [3.955, 7.519, 20.361], [3.789, 10.157, 19.485], [9.317, 10.008, 18.902], [6.922, 0.263, 23.714], [9.871, 8.128, 17.996], [9.79, 8.03, 13.845], [8.851, 6.039, 22.073], [0.449, 9.445, 16.913], [1.182, 3.973, 19.24], [10.116, 3.999, 21.332], [6.005, 1.003, 14.696], [9.859, 4.184, 17.617], [7.108, 6.68, 15.858], [5.961, 2.667, 16.793], [4.705, 1.271, 17.913], [4.828, 8.201, 18.765], [0.341, 2.385, 20.279], [5.449, 5.839, 22.583], [6.434, 1.588, 18.969], [5.748, 2.375, 20.762], [5.668, 5.163, 15.5], [3.762, 9.431, 22.541], [7.283, 10.292, 18.919], [10.477, 5.865, 20.673], [7.788, 7.617, 21.367], [2.995, 1.019, 14.572], [1.09, 8.525, 19.25], [4.011, 2.343, 19.515], [6.834, 4.841, 23.557], [1.093, 4.61, 16.576], [0.554, 7.54, 21.837], [5.682, 9.882, 22.523], [2.111, 9.911, 18.109], [6.722, 8.446, 19.714], [7.595, 2.706, 21.624], [6.534, 6.034, 20.818], [5.74, 9.846, 17.754], [3.521, 5.039, 18.537], [2.173, 2.502, 21.458], [9.234, 7.532, 19.897], [2.926, 0.574, 21.286], [6.247, 7.91, 22.693], [0.368, 5.688, 14.522], [7.188, 5.586, 18.966], [8.075, 5.086, 17.01], [6.567, 0.295, 20.906], [4.807, 4.126, 21.56], [3.582, 0.011, 16.817], [3.695, 6.571, 23.085], [2.998, 4.073, 20.396], [0.242, 6.294, 18.146], [9.963, 0.84, 17.063], [8.73, 9.297, 21.984], [10.074, 0.831, 21.428], [10.049, 0.23, 14.841], [9.086, 2.426, 23.663], [8.225, 7.908, 16.957], [2.022, 5.665, 21.051], [4.642, 1.317, 22.11], [2.172, 6.096, 17.607], [9.722, 2.307, 18.538], [8.364, 0.955, 22.544], [3.096, 7.922, 17.615], [10.414, 9.329, 20.792], [8.488, 4.082, 22.758], [1.418, 0.748, 19.491], [9.005, 4.906, 19.357], [7.972, 0.546, 16.873], [2.645, 7.698, 21.841], [1.64, 9.629, 21.589], [7.407, 2.016, 15.635], [4.943, 4.353, 17.164], [5.788, 6.569, 17.741], [9.433, 2.652, 16.0], [4.494, 6.242, 14.058], [7.938, 2.468, 13.669], [5.941, 2.163, 12.605], [2.931, 5.747, 15.665], [5.633, 7.864, 14.937], [10.101, 2.176, 13.65], [1.394, 1.393, 16.78], [4.56, 10.028, 14.801]]}, "structure_after_r2SCAN": {"cell_angstrom": [10.5, 10.5, 29.0], "elements": "Si O O Si Si Si Si O O Si Si O Si O O O O O O Si O O Si O O O O Si O Si O Si O O O O O O Si O O O Si O Si O Si Si O Si O Si Si O O Si O O O O O O O Si O Si O O O O O O O O O O Hf O O O O O O Hf Hf O Hf Hf Hf Hf O Hf O O Hf Hf Hf O O O O O O Hf Hf O O O O O O O Hf O O Hf O O O O O Hf O Hf O O O O O O O Hf O Hf O Hf Hf O O O Hf O Hf Hf O O Sm O Sm O O Sm O Sm", "tags": "1110011111001010100011011001101010001010101110000111001010011011011101011112112112111111121112112111212211211121221112212111221212211211211122111111111111", "positions_angstrom": [[3.055, 2.105, 15.601], [3.44, 4.549, 10.694], [3.594, 8.329, 12.092], [3.596, 3.694, 6.677], [5.059, 10.08, 8.497], [10.53, 9.471, 13.818], [2.106, 4.834, 14.839], [9.971, 10.252, 12.45], [1.078, 2.264, 11.857], [2.172, 9.153, 12.076], [6.963, 6.134, 8.264], [6.933, 4.547, 8.555], [10.024, 9.461, 11.009], [4.485, 0.013, 5.286], [2.918, 5.063, 13.245], [4.47, 0.942, 7.801], [2.579, 0.102, 11.548], [0.477, 1.61, 7.944], [4.698, 9.013, 7.349], [1.615, 8.083, 7.136], [3.9, 2.865, 16.82], [10.088, 5.988, 9.457], [4.222, 6.594, 6.63], [8.84, 3.894, 10.385], [5.297, 4.335, 12.706], [10.227, 4.294, 7.286], [6.672, 10.283, 8.663], [4.934, 9.156, 11.49], [3.646, 2.484, 12.286], [5.058, 1.201, 6.284], [8.618, 5.9, 14.278], [3.952, 9.093, 5.885], [10.081, 10.496, 9.793], [4.401, 7.62, 5.349], [2.312, 8.982, 5.927], [0.42, 6.954, 7.063], [1.661, 9.289, 13.618], [8.428, 6.353, 7.562], [3.01, 3.575, 9.469], [5.656, 6.439, 7.372], [0.932, 8.596, 11.156], [4.059, 3.789, 8.224], [2.481, 1.694, 11.41], [3.018, 2.014, 9.912], [7.488, 3.335, 9.589], [4.502, 2.638, 5.833], [7.608, 0.792, 7.764], [0.862, 3.185, 7.761], [8.03, 2.126, 8.636], [7.42, 7.577, 10.801], [2.176, 3.175, 14.615], [9.344, 5.377, 10.777], [9.959, 5.845, 7.802], [2.048, 3.235, 6.661], [8.664, 8.606, 10.883], [10.395, 0.1, 8.198], [6.85, 7.344, 9.329], [1.39, 3.783, 9.188], [3.802, 5.15, 6.028], [4.592, 9.556, 9.953], [5.296, 10.347, 12.474], [8.996, 0.065, 7.335], [6.598, 3.89, 18.904], [3.77, 4.11, 12.221], [0.916, 9.347, 7.937], [10.011, 6.296, 13.608], [6.484, 2.718, 10.659], [6.113, 8.012, 11.675], [6.688, 1.162, 6.448], [10.241, 5.627, 12.116], [2.917, 7.122, 7.545], [7.966, 6.142, 11.254], [4.556, 7.372, 20.361], [4.349, 10.004, 19.477], [9.862, 9.816, 18.951], [7.498, 0.138, 23.694], [10.397, 7.978, 17.995], [9.993, 7.945, 13.757], [9.428, 5.914, 22.054], [1.003, 9.322, 16.941], [1.784, 3.85, 19.2], [10.692, 3.874, 21.312], [6.877, 0.505, 14.596], [10.364, 4.045, 17.592], [7.607, 6.51, 15.884], [6.312, 2.354, 16.658], [5.134, 1.077, 17.978], [5.426, 8.003, 18.752], [0.936, 2.269, 20.273], [6.025, 5.715, 22.563], [6.911, 1.415, 18.931], [6.327, 2.241, 20.744], [6.106, 5.01, 15.505], [4.338, 9.306, 22.522], [7.822, 10.149, 18.856], [11.053, 5.743, 20.65], [8.364, 7.493, 21.348], [4.12, 1.391, 14.625], [1.624, 8.308, 19.289], [4.543, 2.193, 19.565], [7.41, 4.716, 23.537], [1.5, 4.574, 16.459], [1.13, 7.415, 21.818], [6.258, 9.757, 22.503], [2.666, 9.608, 18.163], [7.281, 8.31, 19.678], [8.172, 2.581, 21.604], [7.113, 5.895, 20.797], [6.224, 9.683, 17.692], [4.121, 4.932, 18.535], [2.75, 2.378, 21.438], [9.777, 7.371, 19.882], [3.502, 0.449, 21.266], [6.823, 7.785, 22.674], [0.769, 5.688, 14.415], [7.755, 5.408, 18.972], [8.574, 4.928, 17.015], [7.143, 0.17, 20.886], [5.384, 4.001, 21.54], [3.971, -0.083, 16.822], [4.271, 6.446, 23.066], [3.59, 3.964, 20.384], [0.794, 6.149, 18.192], [10.566, 0.735, 17.062], [9.306, 9.172, 21.965], [10.65, 0.706, 21.409], [10.196, 0.126, 14.886], [9.662, 2.302, 23.643], [8.764, 7.746, 16.947], [2.598, 5.54, 21.031], [5.218, 1.192, 22.09], [2.696, 5.888, 17.588], [10.33, 2.183, 18.531], [8.94, 0.83, 22.524], [3.647, 7.722, 17.642], [10.972, 9.199, 20.801], [9.064, 3.957, 22.739], [1.965, 0.613, 19.356], [9.56, 4.733, 19.35], [8.551, 0.41, 17.011], [3.221, 7.573, 21.821], [2.216, 9.504, 21.57], [7.893, 1.764, 15.655], [5.501, 4.153, 17.182], [6.356, 6.392, 17.754], [9.859, 2.56, 16.049], [4.979, 6.164, 13.964], [8.231, 2.536, 13.773], [6.127, 2.051, 12.745], [3.332, 5.757, 15.582], [6.21, 7.711, 14.989], [10.423, 2.217, 13.712], [1.822, 1.33, 16.315], [5.157, 9.837, 14.911]]}, "notes_on_the_results": {"known_limit": "Where our DFT code holds a lanthanide's 4f shell in the core, it uses pslibrary's PAW files with an added f projector. That projector was set by agreement with VASP, so a repeat in VASP isn't wholly independent. "}, "run_times": ["melt and quench of 2 cells with the learned potential PET-MAD, 64 runs (154 atoms): 2,962 to 6,970 s each on 4 vCPUs (AMD EPYC).", "r²SCAN relaxation in our DFT code, 128 runs (154 atoms): 125 to 928 s each on 16 vCPUs (AMD EPYC, Intel Xeon).", "HSE06 single point in our DFT code, 4 runs (154 atoms): 391 to 704 s each on 16 vCPUs (AMD EPYC, Intel Xeon)."]}